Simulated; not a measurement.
{"formula": "CuScOSe", "space_group": "P222_1", "property": "effective masses", "method": {"name": "r²SCAN without spin–orbit coupling or phonons, as the bare bands' conductivity masses, averaged over each edge's carriers at 300 K", "program": "The DFT code and BoltzTraP2 26.3.1", "known_error": "In our tests against HSE06 with spin–orbit coupling, r²SCAN's mean masses were 8% off for the electrons of 12 semiconductors and 13% off for the holes of nine, which were mostly too light."}, "notes": ["A carrier's mass is the harmonic mean over directions.", "The distance to the next band is the least at one k-point, among the states within 0.1 eV of the edge.", "Coordinates of k are in the reciprocal axes of the conventional cell.", "The remaining notes are on the crystal's structure and ground state.", "r²SCAN puts Cu's and Ag's filled d levels too high, so such a compound's gap is typically 0.6 to 1.1 eV too narrow, and can close."], "structure": {"cell": {"a": 5.394, "b": 10.32, "c": 5.39}, "sites": [["Cu", "2a", 0.2447, 0, 0], ["Cu", "2c", 0, 0.1961, 0.25], ["Sc", "2c", 0, 0.5891, 0.25], ["Sc", "2d", 0.5, 0.41, 0.25], ["O", "2b", 0.2497, 0.5, 0], ["O", "2b", 0.7488, 0.5, 0], ["Se", "4e", 0.2878, 0.2159, 0.9571]], "relaxed_in": "r²SCAN", "starting_structure": "a calculated one from the Open Quantum Materials Database"}, "values": {"electron_mass_mₑ": 1.1, "electron_masses_by_direction_mₑ": {"along c": 0.78, "along a": 0.95, "along b": 2.4}, "electron_density_of_states_mass_mₑ": 2.5, "effective_density_of_conduction_states_at_300_K_per_cm3": 9.8e+19, "conduction_bottom_at": "near k = (0.5, 0, 0.47)", "distance_to_the_next_conduction_band_eV": 0.0, "hole_mass_mₑ": 1.2, "hole_masses_by_direction_mₑ": {"along c": 0.76, "along a": 1.0, "along b": 3.4}, "hole_density_of_states_mass_mₑ": 2.2, "effective_density_of_valence_states_at_300_K_per_cm3": 8.5e+19, "valence_top_at": "near k = (0.5, 0, 0.47)", "distance_to_the_next_valence_band_eV": 0.0}, "ground_state": {"method": "r²SCAN", "program": "dft", "energy_above_hull_meV_per_atom": 147, "magnetic_order": "none"}, "notes_on_the_results": {"notes": ["The remaining notes are on the crystal's structure and ground state.", "The crystal's relaxation began in space group P2_1 with 16 atoms in the primitive cell, and ended within 0.03 Å of the higher symmetry of space group P222_1."]}, "run_times": {"this_property": ["r²SCAN single point with band energies, 6 runs (16 atoms, 36 k-points): from 10 s (bands at 54 k-points) to 71 s (bands at 320 k-points) on 16 vCPUs (Intel Xeon), summing to 5.0 min.", "r²SCAN single point with band energies (16 atoms, 36 k-points, bands at 1 k-point): 19 s on 4 vCPUs (Intel Xeon).", "BoltzTraP2, band interpolation and Boltzmann transport (16 atoms, 7 bands, 794 irreducible k-points): 22 s on 4 vCPUs (AMD EPYC).", "Together these used 82 vCPU-minutes."]}}